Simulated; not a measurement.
{"formula": "C10H4O2S2", "space_group": "P2_1/c", "property": "relaxed structure and formation energy", "method": {"name": "r²SCAN+rVV10", "program": "dft", "known_error": "On molecular and organic crystals with hydrogen in our tests, none with a Hubbard U, it put 14 formation energies 0.1 eV per atom below their measured enthalpies, and made volumes 5% too small, on average. Its competing phases and elements may have used any of our builds. Put on one zero, their energies agreed within 0.13 meV per atom in nine of ten, but about one magnetic run in fifty ended in another state."}, "notes": ["The hull is built from a list of measured and predicted phases of these elements, in the same method. Most of those were relaxed by a learned potential and then loosely by DFT, which in a few left the potential's cell as it was.", "The formation energy leaves out zero-point energy, which matters with so much hydrogen.", "The cohesive energy is relative to free atoms, and not to free molecules.", "An organic compound can lie far above the hull and still keep, since its bonds change only over high barriers.", "The groups are judged by their atoms' distances, and leave out bonds to metals.", "A label such as C1 counts that element's sites, in the structure's order.", "The formation energy is relative to graphite, H₂ molecules, O₂ molecules and orthorhombic S₈.", "Our list of phases has no other structure of this formula, so none was compared."], "caution": "Some of these results are doubtful; see the notes after them.", "values": {"formation_energy_eV_per_atom": -0.083, "energy_above_hull_meV_per_atom": 273, "cohesive_energy_eV_per_atom": 5.54, "band_gap_eV": 1.81, "gap_is_direct": false, "least_direct_gap_eV": 2.04, "density_g_per_cm3": 1.78, "volume_Å3_per_atom": 11.42, "magnetic_order": "none", "covalent_groups_of_non_metals_per_formula_unit": {"C10H4O2S2": 1}, "dimensions_of_bonding": 0, "is_polar": false, "nearest_neighbours_Å": {"C–H": 1.08, "C–O": 1.23, "C–C": 1.37, "C–S": 1.71}, "neighbours": {"C1": "3 C (1 at 1.39, 1 at 1.41 and 1 at 1.47 Å)", "C2": "1 H at 1.08 Å, 1 C at 1.37 Å and 1 S at 1.71 Å (C–C–S 113°)", "C3": "1 H at 1.08 Å and 2 C at 1.37 and 1.41 Å (C–C–C 111°)", "C4": "2 C at 1.39 and 1.46 Å (126° apart) and 1 S at 1.71 Å", "C5": "1 O at 1.23 Å and 2 C at 1.46 and 1.47 Å", "H1 and H2": "1 C at 1.08 Å", "O": "1 C at 1.23 Å", "S": "2 C at 1.71 Å (92° apart)"}, "lowest_mixture_of_other_formulas": [{"formula": "C", "share_of_atoms": 0.556}, {"formula": "H2O", "space_group": "R-3", "share_of_atoms": 0.333, "formation_energy_eV_per_atom": -1.067, "structure_is_from": "the Materials Project"}, {"formula": "S", "share_of_atoms": 0.111}], "energy_above_that_mixture_meV_per_atom": 273}, "structure": {"cell": {"a": 5.466, "b": 5.779, "c": 13.376, "beta": 103.33}, "sites": [["C", "4e", 0.0745, 0.2013, 0.4518], ["C", "4e", 0.0945, 0.5593, 0.6844], ["C", "4e", 0.1112, 0.1015, 0.8945], ["C", "4e", 0.1596, 0.6, 0.0845], ["C", "4e", 0.2532, 0.1045, 0.5414], ["H", "4e", 0.1207, 0.0789, 0.2402], ["H", "4e", 0.2785, -0.0055, 0.9112], ["O", "4e", 0.4618, 0.1878, 0.5771], ["S", "4e", 0.3309, 0.745, 0.1884]], "relaxed_in": "r²SCAN+rVV10", "before_relaxation": {"source": "a measured one from the Crystallography Open Database", "space_group": "P2_1/c", "cell": {"a": 5.64, "b": 5.774, "c": 14.059, "beta": 106.07}, "sites": [["C", "4e", 0.0782, 0.1947, 0.4539], ["C", "4e", 0.0888, 0.5712, 0.6824], ["C", "4e", 0.1346, 0.1035, 0.8983], ["C", "4e", 0.1533, 0.6023, 0.0844], ["C", "4e", 0.2505, 0.0981, 0.5431], ["H", "4e", 0.1025, 0.0467, 0.2286], ["H", "4e", 0.2795, 0.0174, 0.912], ["O", "4e", 0.4583, 0.178, 0.5801], ["S", "4e", 0.322, 0.7407, 0.1877]]}}, "measured": ["Measured at an unlisted temperature: a = 5.640 Å, b = 5.774 Å, c = 14.059 Å and β = 106.07° (Ramirez et al., Acta Crystallographica E, 2012; COD 2234776). The relaxed volume is 6.5% smaller. In the measured cell, the relaxed fractional coordinates put every atom but H within 0.13 Å of its measured place, and every H within 0.25 Å. A measured place of H is often rough, above all where it was found with X-rays, which hardly see H and put it too near the atom that it is bonded to."], "notes_on_the_results": {"notes": ["DFT reaches this structure both by itself and after a learned potential has taken the relaxation's first steps. No distortion of lower symmetry was looked for, except any that an order of spins or orbitals brings, so the crystal may be unstable against one.", "Its volume ends 7% smaller than in the measured structure from which it began. The calculation leaves out thermal and zero-point expansion.", "The strongest bonds, judged by their lengths, form separate C₁₀H₄O₂S₂ groups, and the shortest contact between those is H–O at 2.25 Å. Between atoms other than H it is C–O at 2.99 Å.", "No moments survive from a start with parallel spins.", "The band gap is indirect, from Γ to a point near k = (0.5, 0.47, 0). The least direct gap lies at the zone-boundary point k = (0.5, 0, 0). Here k is in the reciprocal axes of the conventional cell.", "In our tests on crystals of molecules, so narrow a gap in r²SCAN+rVV10 was typically 25 to 40% narrower than HSE06's, which may itself be too narrow."]}, "run_times": {"relaxation_and_ground_state": ["The learned potential PET-MAD, first guess at the structure, which DFT may not use (36 atoms): 27 s on 4 vCPUs (AMD EPYC).", "r²SCAN+rVV10 single point, 2 runs (36 atoms, 24 k-points, spin-polarised): 9 to 10 s each on 16 vCPUs (AMD EPYC).", "r²SCAN+rVV10 relaxation, 5 runs (36 atoms): from 7 s (24 k-points, 2 steps) to 29 s (24 k-points, 15 steps) on 16 vCPUs (AMD EPYC), summing to 72 s.", "r²SCAN+rVV10 single point with band energies, 3 runs (36 atoms, 24 k-points): from 8 s (bands at 9 k-points) to 11 s (bands at 75 k-points) on 16 vCPUs (AMD EPYC), summing to 28 s.", "Together these used 34 vCPU-minutes."]}}